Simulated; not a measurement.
{"formula": "SrMgZn2In", "space_group": "Imm2", "property": "plasma frequency and Fermi velocity", "method": {"name": "r²SCAN", "program": "The DFT code and BoltzTraP2 26.3.1", "known_error": "In our tests on 28 metals, its plasma frequencies missed the measured ones by 13% in the median and were mostly too high, most of all in the magnets Fe and FeSn, at 1.7 and 2.6 times the measured."}, "notes": ["BoltzTraP2 interpolated the bands from 766 irreducible k-points. The sums over the Fermi surface are at 300 K, without spin–orbit coupling. The plasma frequency is Drude's, unscreened. All electrons are taken to have one mean free path λ, which isn't calculated. Correlations that make electrons heavier are left out."], "values": {"plasma_frequency_eV": 5.68, "rms_fermi_velocity_1e5_m_per_s": 7.83, "resistivity_times_mean_free_path_1e-16_ohm_m2": 12.4, "lowest_plasma_frequency_eV": 4.99, "highest_plasma_frequency_eV": 6.56, "resistivity_times_mean_free_path_along_best_axis_1e-16_ohm_m2": 9.92, "resistivity_times_mean_free_path_along_worst_axis_1e-16_ohm_m2": 14.8}, "structure": {"cell": {"a": 4.141, "b": 4.614, "c": 12.389}, "sites": [["Sr", "2a", 0, 0, 0], ["Mg", "2b", 0, 0.5, 0.2387], ["Zn", "2a", 0, 0, 0.599], ["Zn", "2b", 0, 0.5, 0.7171], ["In", "2a", 0, 0, 0.3771]], "relaxed_in": "r²SCAN", "starting_structure": "a calculated one from the Alexandria database"}, "ground_state": {"method": "r²SCAN", "program": "dft", "energy_above_hull_meV_per_atom": 69, "magnetic_order": "none"}, "notes_on_the_results": {"notes": ["The plasma frequency is 6.56 eV along a, 5.37 along c and 4.99 along b, with a root mean square of 5.68. On their own k-mesh, these sums have 0.48 states per eV and atom at the Fermi level.", "The resistivity times λ is 9.92 × 10⁻¹⁶ Ω m² along a, 13.8 along c and 14.8 along b, with a harmonic mean of 12.4."]}, "run_times": {"this_property": ["r²SCAN single point with band energies, 4 runs (5 atoms, 392 k-points): from 20 s (bands at 112 k-points) to 35 s (bands at 320 k-points) on 4 vCPUs (AMD EPYC), summing to 2.0 min.", "r²SCAN single point with band energies (5 atoms, 392 k-points, bands at 766 k-points): 13 s on 16 vCPUs (AMD EPYC).", "BoltzTraP2, band interpolation and Boltzmann transport, 3 runs (5 atoms, 4 bands): from 7 s (112 irreducible k-points) to 13 s (766 irreducible k-points) on 4 vCPUs (AMD EPYC), summing to 28 s.", "Together these used 13 vCPU-minutes."]}}